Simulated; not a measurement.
{"formula": "LaAg3P2S8", "space_group": "C2/c", "property": "relaxed structure and formation energy", "method": {"name": "r²SCAN", "program": "dft", "known_error": "On compounds other than oxides and halides in our tests, it missed measured formation enthalpies by 0.06 eV per atom and volumes by 1.6% on average. Its competing phases and elements may have used any of our builds. Put on one zero, their energies agreed within 0.13 meV per atom in nine of ten, but about one magnetic run in fifty ended in another state."}, "notes": ["A learned potential took the relaxation's first steps, and DFT finished it. No distortion of lower symmetry was looked for, except any that an order of spins or orbitals brings, so the crystal may be unstable against one.", "The hull is built from a list of measured and predicted phases of these elements, in the same method. Most of those were relaxed by a learned potential and then loosely by DFT, which in a few left the potential's cell as it was.", "In our tests the cohesive energies of 22 transition metals missed by 0.4 eV per atom on average, and a compound carries its elements' errors in proportion.", "A label such as Ag1 counts that element's sites, in the structure's order.", "Our list of phases has no other structure of this formula, so none was compared.", "r²SCAN puts Cu's and Ag's filled d levels too high, so such a compound's gap is typically 0.6 to 1.1 eV too narrow, and can close."], "values": {"formation_energy_eV_per_atom": -0.71, "energy_above_hull_meV_per_atom": 12, "cohesive_energy_eV_per_atom": 3.78, "band_gap_eV": 2.3, "gap_is_direct": false, "least_direct_gap_eV": 2.37, "density_g_per_cm3": 4.0, "volume_Å3_per_atom": 23.16, "magnetic_order": "none", "dimensions_of_bonding": 3, "is_polar": false, "nearest_neighbours_Å": {"P–S": 2.04, "Ag–S": 2.54, "La–S": 2.92}, "neighbours": {"Ag1": "4 S (2 at 2.54 and 2 at 2.71 Å) and 2 Ag at 2.98 Å [AgS₄, with angles of 85, 102, 127 and 130°]", "Ag2": "4 S at 2.57 to 2.71 Å and 1 Ag at 2.98 Å [AgS₄, with angles of 90 to 131°]", "La": "8 S at 2.92 to 3.16 Å [LaS₈ triangular dodecahedron]", "P": "4 S (2 at 2.04, 1 at 2.05 and 1 at 2.08 Å)", "S1": "1 P at 2.08 Å, 1 Ag at 2.60 Å (P–S–Ag 112°) and 2 La at 3.01 and 3.16 Å", "S2": "1 P at 2.05 Å and 3 Ag (1 at 2.54, 1 at 2.69 and 1 at 2.71 Å)", "S3 and S4": "1 P at 2.04 Å, 1 Ag at 2.57 to 2.71 Å and 1 La at 2.92 to 2.97 Å"}, "shortest_distances_of_other_pairs_Å": {"Ag–La": 3.74}, "lowest_mixture_of_other_formulas": [{"formula": "Ag3PS4", "space_group": "Pmn2_1", "share_of_atoms": 0.571, "formation_energy_eV_per_atom": -0.266, "structure_is_from": "the Materials Project"}, {"formula": "LaPS4", "space_group": "I4_1/acd", "share_of_atoms": 0.429, "formation_energy_eV_per_atom": -1.33, "structure_is_from": "the Materials Project"}], "energy_above_that_mixture_meV_per_atom": 12}, "structure": {"cell": {"a": 16.995, "b": 9.477, "c": 9.63, "beta": 123.26}, "sites": [["Ag", "4e", 0, 0.0688, 0.25], ["Ag", "8f", 0.1488, 0.1105, 0.7663], ["La", "4e", 0, 0.4631, 0.25], ["P", "8f", 0.1003, 0.2504, 0.0679], ["S", "8f", 0.0402, 0.3131, 0.5756], ["S", "8f", 0.1256, 0.0516, 0.0173], ["S", "8f", 0.1391, 0.2494, 0.3094], ["S", "8f", 0.172, 0.3988, 0.0269]], "relaxed_in": "r²SCAN", "before_relaxation": {"source": "a guess, made by putting other elements into another crystal's structure, and relaxing or resizing it with learned potentials", "space_group": "C2/c", "cell": {"a": 17.261, "b": 9.476, "c": 9.568, "beta": 123.55}, "sites": [["Ag", "4e", 0, 0.0646, 0.25], ["Ag", "8f", 0.1497, 0.1052, 0.7639], ["La", "4e", 0, 0.4623, 0.25], ["P", "8f", 0.1002, 0.2528, 0.0693], ["S", "8f", 0.0393, 0.3119, 0.5784], ["S", "8f", 0.1275, 0.0561, 0.0162], ["S", "8f", 0.1374, 0.2486, 0.3124], ["S", "8f", 0.1713, 0.4047, 0.0345]]}}, "notes_on_the_results": {"notes": ["Through its 4 S, Ag1 shares an edge with 1 La, and corners with 4 Ag (Ag–S–Ag 69 to 106°) and 4 P. Through its 4 S, Ag2 shares corners with 4 Ag (Ag–S–Ag 69 to 153°), 3 La and 4 P. Through its 8 S, La shares edges with 1 Ag, 2 La and 4 P, and corners with 6 Ag. Through its 4 S, P shares edges with 2 La, and corners with 6 Ag.", "The formation energy is relative to fcc Ag, double hcp La, black P (measured enthalpies usually start from red P or else from white P, which lies higher) and orthorhombic S₈.", "The relaxed crystal is itself among the listed phases, one built by analogy with a form of YAg₃P₂S₈.", "No moments survive from a start with parallel spins.", "The band gap is indirect, from a point near k = (1.07, 0.03, −0.26) to a point near k = (0.8, 0, −0.42). At their nearest, the two edges' k-points lie 0.22 Å⁻¹ apart. The least direct gap lies at a point near k = (0.83, 0, −0.33). Here k is in the reciprocal axes of the conventional cell."]}, "run_times": {"relaxation_and_ground_state": ["The learned potential PET-MAD, first guess at the structure, which DFT may not use (28 atoms): 13 s on 4 vCPUs (AMD EPYC).", "r²SCAN single point, 2 runs (28 atoms): 12 s (16 k-points, spin-polarised) and 16 s (72 k-points) on 16 vCPUs (AMD EPYC).", "r²SCAN relaxation (28 atoms, 16 k-points, 6 steps): 13 s on 16 vCPUs (AMD EPYC).", "r²SCAN single point with band energies, 3 runs (28 atoms, 16 k-points): from 18 s (bands at 35 k-points) to 22 s (bands at 52 k-points) on 16 vCPUs (AMD EPYC), summing to 59 s.", "Together these used 28 vCPU-minutes."]}}